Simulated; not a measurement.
{"formula": "Rh3Zn", "space_group": "Cmmm", "property": "electric field gradients and quadrupole couplings", "method": {"name": "r²SCAN", "program": "dft", "known_error": "In our tests on 74 crystals, 83 quadrupole couplings of various elements lay typically 10% from the measured ones, and within 25% four times in five, though small ones can be far off."}, "notes": ["The gradients are for atoms at rest. Vzz is the tensor's principal value of largest size. A coupling is the size of eQVzz/h, for the isotope's tabulated quadrupole moment Q (Stone, IAEA, INDC(NDS)-0833, 2021). A site's number counts its element's sites in the structure's order."], "caution": "Some of these results are doubtful; see the notes after them.", "structure": {"cell": {"a": 5.331, "b": 7.583, "c": 2.697}, "sites": [["Rh", "2a", 0, 0, 0], ["Rh", "4f", 0.25, 0.25, 0.5], ["Zn", "2b", 0.5, 0, 0]], "relaxed_in": "r²SCAN", "starting_structure": "a calculated one from the Alexandria database"}, "values": {"sites": {"Rh1": {"Vzz_1e21_V_per_m2": 4.75, "asymmetry": 0.04}, "Rh2": {"Vzz_1e21_V_per_m2": -4.78, "asymmetry": 0.81}, "Zn": {"Vzz_1e21_V_per_m2": 3.02, "asymmetry": 0.08, "Vzz_axis": "along c (towards a neighbouring Zn)", "isotope": "67Zn", "quadrupole_coupling_size_MHz": 8.9, "highest_NQR_line_MHz": 2.67}}}, "ground_state": {"method": "r²SCAN", "program": "dft", "energy_above_hull_meV_per_atom": 57, "magnetic_order": "none"}, "notes_on_the_results": {"notes": ["At Rh1 and Rh2, a coarser mesh of k-points may change the gradient by up to a quarter, or by 0.04 × 10²¹ V/m² where it is small.", "Where the asymmetry is near 1, Vzz's sign and axis say little.", "The remaining notes are on the crystal's structure and ground state.", "Another structure of this formula, one from the Materials Project in space group I4/mmm, lies 41 meV per atom below the crystal."]}, "run_times": {"this_property": ["r²SCAN single point with electric field gradients, 2 runs (4 atoms): 12 s (7,776 k-points) and 15 s (18,522 k-points) on 16 vCPUs."]}}